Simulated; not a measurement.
{"molecule": "c-C4F8O", "what": "The cross section and rate for the ionisation of octafluorotetrahydrofuran by electrons, with its polarisability, in the gas", "formula": "C4F8O", "smiles": "FC1(F)OC(F)(F)C(F)(F)C1(F)F", "about": "Each species is calculated as one molecule in vacuum, in its lowest form found. Molecules are chosen to fill series, and some have never been made.", "series": ["The ions of fluorinated ethers with three to five carbons, in the gas"], "method": {"structure": "The lowest form found of the neutral, a singlet, from starts that the learned potential OrbMol-v2 proposed. It was relaxed in ωB97X-D3(BJ), in PySCF.", "cross_section": "The binary-encounter-Bethe (BEB) model of Kim and Rudd (Phys. Rev. A 50, 3954), a formula with no fitted constant, on the binding and kinetic energies of Hartree–Fock orbitals from PySCF 2.15.1. Those are in def2-TZVP. The level with the largest share (99%) of the orbital that ωB97X-D3(BJ)'s ion lacks is moved to ωB97M-V's vertical ionisation energy, as is any that lies above that, and the others keep Hartree–Fock's energies, which are often too deep. The rates depend strongly on those levels, so they're rougher than the peak. It's the total over all the ions that a collision gives, but leaves out excitation followed by autoionisation. Orbitals of like energies are listed together.", "on_G₀W₀'s_levels": "The same sum, on ωB97X-D3(BJ)'s orbitals in that basis, with their binding energies from PySCF's G₀W₀ (density-fitted, by analytic continuation), and with no level moved. Each estimates a band of the photoelectron spectrum, without spin–orbit coupling, though beyond about 20 eV a real band often breaks up into satellites. Levels that DFT puts deeper than 40 eV only keep DFT's energies, and are marked so. A level's make-up is Löwdin's, in the free atoms' orbitals.", "dipole_and_polarisability": "ωB97M-V without its VV10 term, in PySCF, with all electrons in x2c-TZVPPall and diffuse functions. The polarisability is the electronic part alone, from the dipole in small static fields."}, "checks_against_measurements": ["On 13 measured peak cross sections of main-group molecules (etchants, CO2 and halides of Si, Ga, Ge and Sn), BEB on Hartree–Fock's levels is off by a mean of 1.54 Å² (20.6%), and it misses the limits that were set beforehand (20% in values, 50% in their differences, and 85% of those with the right sign). Its mean signed error is -9.8%, and its largest is 3.71 Å². Its differences between related molecules are 38% off, and 10 of the 11 that are clearly not zero have the right sign. On those 13, BEB on G₀W₀'s levels is off by 22.7%, and misses the limits too. On 7 more (alcohols, oxides of nitrogen and C2H2), which are too few to judge, the two are off by 12.5% and 20.6%, or 16.1% and 19.5% with a rough value for SiMe4.", "The rates, and the cross sections away from the peak, aren't checked.", "On 240 measured photoelectron bands up to 20 eV, of 50 small closed-shell molecules with no metal (matched in order), G₀W₀ is off by a mean of 0.24 eV (1.6%) and at most 1.0 eV, which passes the limit of 3% that was set beforehand. On 58 measured first bands of closed shells, many with heavy atoms, G₀W₀ is off by a mean of 0.15 eV (1.3%) and at most 0.5 eV, which passes the limit of 3% that was set beforehand. Radicals' aren't checked.", "On 16 measured polarisabilities (of hydrides, halides, three metallocenes and OsO4), ωB97M-V is off by a mean of 0.31 Å³ (3.6%), which passes the limit of 6% that was set beforehand, as do its trends. Its mean signed error is -2.2%, and its largest is 0.93 Å³. Its differences between related molecules are 11% off, and 23 of the 23 that are clearly not zero have the right sign."], "doubts": ["Some of these results are doubtful; see the notes after them."], "vertical_ionisation_energy_eV": {"ωB97M-V": 12.7, "PBE0-D3(BJ)": 12.4, "r²SCAN-D4": 11.84, "B2GP-PLYP-D3(BJ)": 12.74}, "Hartree–Fock_orbitals_[binding_eV,kinetic_eV,electrons]": [[14.7, 72.4, 2, "moved to the ionisation energy"], [16.2, 77.1, 2], [16.9, 78.8, 2], [17.5, 75.1, 2], [18.7, 92.0, 8], [19.3, 90.5, 4], [19.8, 85.1, 6], [20.4, 84.9, 8], [20.9, 81.8, 2], [22.0, 80.3, 2], [22.6, 77.4, 4], [23.1, 71.5, 2], [23.8, 69.3, 6], [24.4, 68.4, 2], [26.3, 68.8, 4], [29.4, 68.9, 2], [31.4, 59.5, 2], [41.1, 74.9, 2], [45.4, 105.1, 8], [47.1, 95.5, 6], [47.8, 88.4, 2], [313.4, 436.3, 8], [562.7, 794.3, 2], [717.7, 1013.4, 16]], "BEB_cross_section_Å²": {"15 eV": 0.103, "20 eV": 0.636, "30 eV": 4.09, "50 eV": 9.06, "70 eV": 11.5, "100 eV": 12.9, "200 eV": 12.4, "500 eV": 8.45, "1000 eV": 5.45}, "its_peak": {"eV": 127, "Å²": 13.1}, "BEB_rate_coefficient_for_Maxwellian_electrons_m³_per_s": {"kT = 2 eV": {"value": 1.8e-17, "with_the_methods'_highest_and_lowest_ionisation_energies": [1.8e-17, 2.6e-17]}, "kT = 3 eV": {"value": 3e-16, "with_the_methods'_highest_and_lowest_ionisation_energies": [3e-16, 3.6e-16]}, "kT = 5 eV": {"value": 4e-15, "with_the_methods'_highest_and_lowest_ionisation_energies": [4e-15, 4.4e-15]}, "kT = 10 eV": {"value": 4e-14, "with_the_methods'_highest_and_lowest_ionisation_energies": [4e-14, 4.2e-14]}}, "on_G₀W₀'s_levels": {"G₀W₀_levels_[binding_eV,kinetic_eV,electrons,make-up]": [[13.2, 77.9, 2, "53% F 2p, 29% C 2p"], [14.1, 82.0, 2, "59% O 2p, 36% F 2p"], [14.9, 84.0, 2, "67% F 2p"], [15.5, 79.2, 2, "50% F 2p, 33% O 2p"], [16.2, 95.7, 6, "99% F 2p"], [16.7, 90.2, 6, "93% F 2p"], [17.2, 85.8, 6, "91% F 2p"], [17.7, 84.6, 6, "93% F 2p"], [18.1, 81.6, 4, "82% F 2p"], [20.1, 80.6, 4, "77% F 2p"], [20.7, 75.2, 4, "70% F 2p"], [21.3, 70.0, 4, "61% F 2p, 25% C 2p"], [21.8, 71.1, 4, "60% F 2p, 21% C 2p"], [23.5, 68.5, 4, "40% F 2p, 26% C 2p"], [26.1, 72.1, 2, "29% C 2s, 23% F 2p"], [27.5, 61.4, 2, "35% C 2p, 29% C 2s"], [34.9, 76.9, 2, "51% O 2s, 27% C 2p"], [39.2, 106.4, 6, "83% F 2s"], [40.3, 85.4, 2, "63% F 2s, 27% C 2s", "DFT's"], [40.3, 100.2, 4, "76% F 2s"], [41.1, 92.5, 4, "69% F 2s"], [286.6, 435.8, 8, "99% C 1s", "DFT's"], [525.9, 793.7, 2, "100% O 1s", "DFT's"], [675.7, 1012.8, 16, "100% F 1s", "DFT's"]], "BEB_cross_section_Å²": {"15 eV": 0.102, "20 eV": 1.51, "30 eV": 6.09, "50 eV": 11.8, "70 eV": 14.4, "100 eV": 15.7, "200 eV": 14.7, "500 eV": 9.85, "1000 eV": 6.31}, "its_peak": {"eV": 118, "Å²": 15.8}, "BEB_rate_coefficient_for_Maxwellian_electrons_m³_per_s": {"kT = 2 eV": 3e-17, "kT = 3 eV": 5.3e-16, "kT = 5 eV": 6.6e-15, "kT = 10 eV": 5.8e-14}, "agreement": "Its first level, at 13.16 eV, is 4% above ωB97M-V's vertical ionisation energy. Its peak is 21% above that on Hartree–Fock's levels, and its rate at kT = 3 eV is 78% above theirs."}, "in_ωB97M-V": {"dipole_moment_D": 0.26, "mean_polarisability_Å³": 8.5}, "atoms_in_ωB97X-D3(BJ)_Å": "F 0.000 0.000 0.000; C -0.688 0.269 -1.120; F 0.006 1.156 -1.835; O -1.925 0.812 -0.792; C -2.990 -0.050 -1.023; F -3.710 0.389 -2.067; F -3.780 -0.072 0.051; C -2.365 -1.444 -1.338; F -2.194 -2.126 -0.191; F -3.103 -2.167 -2.186; C -0.983 -1.043 -1.908; F -1.105 -0.759 -3.219; F -0.044 -1.977 -1.735", "notes_on_the_results": {"doubts": ["ωB97M-V probably spreads the hole over the fluorines too widely. For 112 smaller fluorides where r²SCAN is similarly low, its vertical ionisation energy was a median 0.31 eV (2%) below CCSD(T)'s, and mostly 0.1 to 0.5 eV."]}, "run_times": ["ωB97X-D3(BJ) relaxations of a neutral species, with its vibrations, and its single points in four functionals and with spin–orbit coupling, and its ions at that structure, its Hartree–Fock orbitals and its dipole in small fields, in PySCF (13 atoms): 956 s on 8 vCPUs (AMD EPYC).", "ωB97X-D3(BJ) single points of a neutral and its cation, with the neutral's Hartree–Fock orbitals and G0W0 levels, in PySCF (13 atoms): 289 s on 8 vCPUs (AMD EPYC)."]}